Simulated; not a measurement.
{"formula": "GdYAg2Se4", "space_group": "Cmm2", "property": "effective masses", "method": {"name": "r²SCAN without spin–orbit coupling or phonons, as the bare bands' conductivity masses, averaged over each edge's carriers at 300 K", "program": "The DFT code and BoltzTraP2 26.3.1", "known_error": "We have no test on magnets, whose masses depend strongly on the functional."}, "notes": ["A carrier's mass is the harmonic mean over directions.", "The distance to the next band is the least at one k-point, among the states within 0.1 eV of the edge.", "Spin–orbit coupling on its heavy atoms can change the masses markedly.", "The moments are held in their order, which a real crystal may have lost at 300 K. Another order, even of nearly the same energy, can halve or double a heavy mass.", "The remaining notes are on the crystal's structure and ground state.", "The gap in r²SCAN is typically 20 to 30% too narrow, by our tests.", "r²SCAN can choose the wrong magnetic order, or give one to a crystal that really has none."], "values": {"electron_mass_mₑ": 0.42, "electron_masses_by_direction_mₑ": {"along c": 0.37, "along a": 0.44, "along b": 0.45}, "electron_density_of_states_mass_mₑ": 0.39, "effective_density_of_conduction_states_at_300_K_per_cm3": 6.1e+18, "distance_to_the_next_conduction_band_of_its_spin_eV": 0.25, "hole_mass_mₑ": 0.6, "hole_masses_by_direction_mₑ": {"along c": 0.58, "along a": 0.6, "along b": 0.63}, "hole_density_of_states_mass_mₑ": 0.58, "effective_density_of_valence_states_at_300_K_per_cm3": 1.1e+19, "distance_to_the_next_valence_band_of_its_spin_eV": 0.38}, "structure": {"cell": {"a": 9.615, "b": 9.62, "c": 4.306}, "sites": [["Ag", "4c", 0.25, 0.25, 0], ["Gd", "2a", 0, 0, 0.2169], ["Y", "2b", 0, 0.5, 0.7796], ["Se", "4d", 0.2031, 0, 0.7244], ["Se", "4e", 0, 0.2999, 0.2716]], "relaxed_in": "r²SCAN", "starting_structure": "a calculated one from the Open Quantum Materials Database"}, "ground_state": {"method": "r²SCAN", "program": "dft", "energy_above_hull_meV_per_atom": 0, "magnetic_order": "antiferromagnetic"}, "notes_on_the_results": {"notes": ["The magnetic cell is twice as large as the crystal's primitive cell. That folds the bands, so the next band can be the same one, brought from another wavevector."]}, "run_times": {"this_property": ["r²SCAN single point with band energies, 6 runs (16 atoms, 96 k-points, spin-polarised): from 67 s (bands at 48 k-points) to 5.8 min (bands at 320 k-points) on 16 vCPUs (Intel Xeon), summing to 16 min.", "BoltzTraP2, band interpolation and Boltzmann transport (16 atoms, 14 bands, 321 irreducible k-points): 18 s on 4 vCPUs (Intel Xeon).", "Together these used 4.2 vCPU-hours."]}}